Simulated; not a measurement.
{"formula": "BaSm2FeS5", "space_group": "I4/mcm", "property": "a calculation that gave no result", "of": {"calculation": "the phonons' Boltzmann equation", "settings": {"functional": "r2SCAN", "temperature": 300, "grain": 100}}, "method": {"name": "the phonons' Boltzmann equation, for the crystal as relaxed in r²SCAN", "program": "our DFT code"}, "notes": ["The remaining notes are on the crystal's structure and ground state.", "Sm is calculated as trivalent, with its 4f electrons held in the core, so their moment and levels are left out. Its PAW file is pslibrary's, regenerated with an added f projector that was set by agreement with VASP.", "Sm's empty 4f level may really lie below the conduction band, and narrow the gap.", "r²SCAN can choose the wrong magnetic order, or give one to a crystal that really has none."], "caution": "Some of these results are doubtful; see the notes after them.", "structure": {"cell": {"a": 7.803, "c": 13.462}, "sites": [["Ba", "4a", 0, 0, 0.25], ["Sm", "8h", 0.1619, 0.6619, 0], ["Fe", "4b", 0, 0.5, 0.25], ["S", "4c", 0, 0, 0], ["S", "16l", 0.1484, 0.6484, 0.3659]], "relaxed_in": "r²SCAN", "starting_structure": "a calculated one from the Materials Project"}, "ground_state": {"method": "r²SCAN", "program": "our DFT code", "energy_above_hull_meV_per_atom": 30, "magnetic_order_without_4f_moments": "antiferromagnetic"}, "notes_on_the_results": {"notes": ["The conductivity isn't settled, since the fitted force constants miss the cubic forces by 29.6%, where the limit is 25%. That is a failure of the fit, which in a magnet or a metal can come of the electrons changing their state as the atoms move.", "The remaining notes are on the crystal's structure and ground state.", "Calculated moments can open a gap as narrow as this crystal's in one that is really a metal, as r²SCAN's do in TaSe₂, though a real gap may also be wider."]}, "run_times": {"this_calculation": ["Drawing of randomly displaced supercells: 2 s on 4 vCPUs (Intel Xeon).", "Our DFT code, r²SCAN single point, 38 runs (spin-polarised): from 3.8 min (108 atoms, 12 k-points) to 14 min (180 atoms, 12 k-points) on 16 vCPUs (AMD EPYC), summing to 5.0 h.", "phono3py, harmonic phonons, after a fit of force constants to given forces (18 atoms, 490 q-points): 29 s on 16 vCPUs (AMD EPYC).", "Together these used 80 vCPU-hours."]}}